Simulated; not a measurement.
{"formula": "Ra2TaMoO6", "space_group": "Fm-3m", "property": "magnetic ordering temperature, exchange couplings and magnons", "method": {"name": "r²SCAN linear response, with a classical Monte Carlo", "program": "The DFT code and UppASD 6.0.2", "known_error": "On insulators it came within a fifth of the measured ordering temperature for 10 of 16 in our first test, but within a quarter for only 3 of 11 in a second, where it gave 0.5 to 5 times the measured one."}, "notes": ["These values belong to the calculated collinear order, which may well not be the real one, and another order would have others.", "The spins are turned slightly, with all the electrons free to relax, and the energy is mapped on E = −Σ J e·e over pairs of unit vectors, so a positive J favours parallel spins.", "The response is on a k-mesh of 108 points, with 212 empty bands and a smearing of 0.05 eV.", "The response leaves out the U with which the crystal was relaxed.", "The model leaves out anisotropy, which can hold a collinear order against a small gain.", "The Curie–Weiss temperature is much rougher than an ordering temperature, and can have the wrong sign where couplings compete.", "A coupling's neighbours are the number of such pairs that an atom of its first site has, on average.", "With the same couplings, quantum spins S would have mean-field and Curie–Weiss temperatures (S + 1)/S times as large as these classical ones.", "The values leave out spin–orbit coupling.", "The remaining notes are on the crystal's structure and ground state.", "Nearly all the compounds of Ra from which the hull is built are copies of like elements' compounds, so a missing competing phase is likelier than usual.", "The gap in r²SCAN+U may be too narrow, but a U on Mo or W can also open a gap in a crystal that is really a metal.", "r²SCAN+U can choose the wrong magnetic order, or give one to a crystal that really has none."], "caution": "Some of these results are doubtful; see the notes after them.", "structure": {"cell": {"a": 8.325}, "sites": [["Ra", "8c", 0.25, 0.25, 0.25], ["Ta", "4a", 0, 0, 0], ["Mo", "4b", 0.5, 0.5, 0.5], ["O", "24e", 0.241, 0, 0]], "relaxed_in": "r²SCAN+U (U = 2.7 eV on Mo)", "starting_structure": "a guess, made by putting other elements into another crystal's structure, with its cell estimated from like compounds, by learned potentials and a fit to DFT's volumes"}, "values": {"neel_temperature_K": null, "mean_field_temperature_K": null, "curie_weiss_temperature_K": -528, "model_keeps_the_order": false, "magnon_bandwidth_meV": null, "mean_spins_with_what_they_induce_μB": {"Mo": 2.86}, "chief_couplings": [{"pair": "Mo–Mo", "distance_Å": 5.89, "neighbours": 4, "spins": "parallel", "J_meV": -17.9}, {"pair": "Mo–Mo", "distance_Å": 5.89, "neighbours": 8, "spins": "opposed", "J_meV": -8.7}, {"pair": "Mo–Mo", "distance_Å": 8.33, "neighbours": 4, "spins": "parallel", "J_meV": 1.3}, {"pair": "Mo–Mo", "distance_Å": 8.33, "neighbours": 2, "spins": "parallel", "J_meV": 0.6}, {"pair": "Mo–Mo", "distance_Å": 10.2, "neighbours": 16, "spins": "opposed", "J_meV": -0.15}, {"pair": "Mo–Mo", "distance_Å": 10.2, "neighbours": 8, "spins": "parallel", "J_meV": -0.07}]}, "ground_state": {"method": "r²SCAN+U", "program": "dft", "energy_above_hull_meV_per_atom": 0, "magnetic_order": "antiferromagnetic"}, "notes_on_the_results": {"notes": ["In this calculation it is an insulator.", "All of one atom's couplings add up to: Mo +5.87 meV. In such a sum each counts as positive where it favours this order. The model fades them out between 7 and 14 Å, and each sum is of the faded ones, though the chief couplings are given whole. Pairs that the crystal's symmetry relates have different couplings in this order, which no Heisenberg model on a rigid lattice would give. The couplings are therefore averaged, and then add up to: Mo +54.5 meV. In the model, parallel spins lie 95 meV per spin above this order, with the structure held.", "In the model this order is stable against every small turn, so no spiral, canting or other order lies lower. That is for the averaged couplings. With those that were calculated, a small turn lowers this order's energy markedly, so a canted state or another order may lie lower.", "In a classical Monte Carlo (UppASD) it orders at 98 K, against 211 K in mean field. Couplings that oppose this order cancel 47% of those that favour it. The Monte Carlo's figure is sensitive to errors in that share.", "Magnons, by UppASD's linear spin-wave theory without anisotropy: their band is 70 meV wide, and long waves travel at 44 km/s in the fastest direction and 15 in the slowest.", "Since the couplings that were calculated leave this order far from stable, neither its ordering temperatures nor its magnons count as values.", "The remaining notes are on the crystal's structure and ground state.", "The lowest calculated mixture of competing phases rests on the fitted energy of Mo, with which that metal's compounds are usually off by 0.1 eV for each of its atoms, and seldom by over 0.3. Alloys and other metal-rich compounds of Mo are left out in r²SCAN+U, and one of them might lower the mixture."]}, "run_times": {"this_property": ["r²SCAN single point (20 atoms, 64 k-points, spin-polarised, light settings): 50 s on 4 vCPUs (Intel Xeon).", "r²SCAN single point with exchange couplings (20 atoms, 108 k-points, spin-polarised): 5.8 min on 16 vCPUs (Intel Xeon).", "UppASD, classical Heisenberg Monte Carlo temperature scan with the model's ground state and spin waves (2 spins and 78 couplings per cell, supercells of some thousands of spins): 17 s on 16 vCPUs (Intel Xeon).", "Together these used 1.7 vCPU-hours."]}}